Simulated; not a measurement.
{"formula": "Rb2Er2PaTe6", "space_group": "C2/m", "property": "relaxed structure and formation energy", "method": {"name": "r²SCAN+rVV10", "program": "our DFT code", "known_error": "On compounds of Pa to Cm in our tests, with or without rVV10, it missed over 50 measured formation enthalpies by 0.07 to 0.08 eV per atom and 147 volumes by 2.2% on average. Its competing phases and elements may have used any of our builds. Put on one zero, their energies agreed within 0.13 meV per atom in nine of ten, but about one magnetic run in fifty ended in another state."}, "notes": ["A learned potential took the relaxation's first steps, and DFT finished it. No distortion of lower symmetry was looked for, except any that an order of spins or orbitals brings, so the crystal may be unstable against one.", "The hull is built from a list of measured and predicted phases of these elements, in the same method. Most of those were relaxed by a learned potential and then loosely by DFT, which in a few left the potential's cell as it was.", "A label such as Te1 counts that element's sites, in the structure's order.", "Our list of phases has no other structure of this formula, so none was compared.", "Few compounds of Pa have been made, so a missing competing phase is likelier than usual.", "Er is calculated as trivalent, with its 4f electrons held in the core, so their moment and levels are left out. Its PAW file is pslibrary's, regenerated with an added f projector that was set by agreement with VASP.", "Holding 4f in the core leaves false steps in formation energy from one lanthanide to the next. The energy above the hull mostly cancels these steps. A frozen 4f shell overstates the lanthanides' contraction. In our r²SCAN tests against measured cells, insulators' volumes were typically 2% too large with Pr or Nd and 1 to 2% too small with Dy to Tm, against 0.5% too large with Y, La or Lu.", "A partly filled 5f shell has several states in r²SCAN, and a calculation can end in one that is up to 0.1 eV per atom above the lowest, with another gap and another ranking of the magnetic orders.", "The moments on protactinium are the spins alone, without the orbital moment, which opposes the spin and is usually as large or larger. The real moments on protactinium, and their order, may be quite different, or they may vanish.", "Protactinium has no stable isotope, so this crystal is radioactive.", "With moments on an open 5f shell, the gap in r²SCAN+rVV10 was typically one to two thirds of HSE06's in our tests, both without spin–orbit coupling, which may narrow them.", "r²SCAN+rVV10 can choose the wrong magnetic order, or give one to a crystal that really has none."], "caution": "Some of these results are doubtful; see the notes after them.", "values": {"formation_energy_eV_per_atom": -1.465, "energy_above_hull_meV_per_atom": 5, "band_gap_eV": 0.83, "gap_is_direct": false, "least_direct_gap_eV": 0.84, "density_g_per_cm3": 5.76, "volume_Å3_per_atom": 39.37, "magnetic_order_without_4f_moments": "ferromagnetic", "kind_of_order_is_decided_in_this_method": false, "net_moment_without_4f_moments_μB_per_formula_unit": 1.0, "dimensions_of_bonding": 3, "is_polar": false, "nearest_neighbours_Å": {"Er–Te": 3.05, "Pa–Te": 3.09, "Rb–Te": 3.62}, "neighbours": {"Rb": "6 Te (2 at 3.62 and 4 at 3.63 Å)", "Er": "6 Te (2 at 3.05, 2 at 3.06 and 2 at 3.07 Å) [ErTe₆ octahedron]", "Pa": "6 Te (4 at 3.09 and 2 at 3.10 Å) [PaTe₆ octahedron]", "Te1": "2 Er at 3.06 Å, 1 Pa at 3.10 Å and 2 Rb at 3.63 Å", "Te2": "2 Er at 3.05 and 3.07 Å, 1 Pa at 3.09 Å and 2 Rb at 3.62 and 3.63 Å"}, "lowest_mixture_of_other_formulas": [{"formula": "RbErTe2", "space_group": "R-3m", "share_of_atoms": 0.727, "formation_energy_eV_per_atom": -1.63, "structure_is_by_analogy": true}, {"formula": "PaTe2", "space_group": "Immm", "share_of_atoms": 0.273, "formation_energy_eV_per_atom": -1.044, "structure_is_by_analogy": true}], "energy_above_that_mixture_meV_per_atom": 5}, "structure": {"cell": {"a": 7.613, "b": 13.207, "c": 8.979, "beta": 106.38}, "sites": [["Rb", "4g", 0, 0.1654, 0], ["Er", "4h", 0, 0.3325, 0.5], ["Pa", "2c", 0, 0, 0.5], ["Te", "4i", 0.2725, 0, 0.3002], ["Te", "8j", 0.2361, 0.167, 0.7009]], "relaxed_in": "r²SCAN+rVV10", "before_relaxation": {"source": "a calculated one from the Alexandria database", "space_group": "C2/m", "cell": {"a": 7.673, "b": 13.292, "c": 9.17, "beta": 106.25}, "sites": [["Rb", "4g", 0, 0.1662, 0], ["Er", "4h", 0, 0.3325, 0.5], ["Pa", "2c", 0, 0, 0.5], ["Te", "4i", 0.2706, 0, 0.3038], ["Te", "8j", 0.2341, 0.1664, 0.6974]]}}, "notes_on_the_results": {"notes": ["Through its 6 Te, Er shares edges with 3 Er and 3 Pa. Through its 6 Te, Pa shares edges with 6 Er. That count leaves out Rb.", "The formation energy is relative to bcc Rb, hcp Er (taken without spin, though weak 5d moments would lower that metal by about 20 meV per atom in r²SCAN with 4f frozen), tetragonal Pa and trigonal Te.", "The magnetic order is undecided, since the lowest states are too close to rank with confidence. The spins lie 7.6 Å or more apart and hardly couple, so they would be paramagnetic at all but the lowest temperatures.", "The band gap is indirect, from Γ to a point near k = (0.55, 0.38, −0.45). Both edges of the gap belong to the majority spin. The least direct gap within one spin lies at a point near k = (0.54, 0.41, −0.44). Spin–orbit coupling, which is left out, splits the 5f bands of protactinium, and may change the band gap markedly. Here k is in the reciprocal axes of the conventional cell.", "A further run with spin–orbit coupling gave no result, since in it the electrons did not reach self-consistency."]}, "run_times": {"relaxation_and_ground_state": ["The learned potential PET-OMat, first guess at the structure, which DFT may not use (11 atoms): 9 s on 4 vCPUs (AMD EPYC).", "Our DFT code, r²SCAN+rVV10 single point, 2 runs (11 atoms): 25 s (48 k-points, light settings) and 36 s (3×3×3 k-mesh, spin-polarised) on 4 vCPUs (Intel Xeon).", "Our DFT code, r²SCAN+rVV10 single point, 9 runs (spin-polarised): from 11 s (11 atoms, 48 k-points, light settings) to 53 s (22 atoms, 32 k-points, light settings) on 16 vCPUs, summing to 3.6 min.", "Our DFT code, r²SCAN+rVV10 relaxation, 3 runs (spin-polarised): from 16 s (22 atoms, 50 k-points, 2 steps) to 32 s (11 atoms, 100 k-points, 2 steps) on 16 vCPUs, summing to 75 s.", "Our DFT code, r²SCAN+rVV10 single point with band energies, 4 runs (11 atoms, 100 k-points, spin-polarised): from 29 s (bands at 15 k-points) to 1.7 min (bands at 60 k-points) on 16 vCPUs, summing to 4.3 min."]}}